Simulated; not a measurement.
{"formula": "CsNaCdSe2", "space_group": "I-4m2", "property": "effective masses", "method": {"name": "r²SCAN+rVV10 without spin–orbit coupling or phonons, as the bare bands' conductivity masses, averaged over each edge's carriers at 300 K", "program": "The DFT code and BoltzTraP2 26.3.1", "known_error": "In our tests against HSE06 with spin–orbit coupling, r²SCAN's mean masses were 8% off for the electrons of 12 semiconductors and 13% off for the holes of nine, which were mostly too light."}, "notes": ["A carrier's mass is the harmonic mean over directions.", "The distance to the next band is the least at one k-point, among the states within 0.1 eV of the edge.", "The remaining notes are on the crystal's structure and ground state.", "The gap in r²SCAN+rVV10 is typically 20 to 30% too narrow, by our tests."], "structure": {"cell": {"a": 4.53, "c": 14.629}, "sites": [["Cs", "2a", 0, 0, 0], ["Na", "2c", 0, 0.5, 0.25], ["Cd", "2d", 0, 0.5, 0.75], ["Se", "4e", 0, 0, 0.3568]], "relaxed_in": "r²SCAN+rVV10", "starting_structure": "a calculated one from the Alexandria database"}, "values": {"electron_mass_mₑ": 0.23, "electron_density_of_states_mass_mₑ": 0.22, "effective_density_of_conduction_states_at_300_K_per_cm3": 2.7e+18, "conduction_bottom_at": "Γ", "distance_to_the_next_conduction_band_eV": 1.73, "hole_mass_mₑ": 1.1, "hole_masses_by_direction_mₑ": {"in the ab plane": 3.4, "along c": 0.46}, "hole_density_of_states_mass_mₑ": 1.6, "effective_density_of_valence_states_at_300_K_per_cm3": 5.2e+19, "valence_top_at": "Γ", "distance_to_the_next_valence_band_eV": 0.09}, "ground_state": {"method": "r²SCAN+rVV10", "program": "dft", "energy_above_hull_meV_per_atom": 0, "magnetic_order": "none"}, "run_times": {"this_property": ["r²SCAN+rVV10 single point with band energies, 4 runs (5 atoms, 75 k-points): from 11 s (bands at 48 k-points) to 26 s (bands at 145 k-points) on 4 vCPUs (Intel Xeon), summing to 75 s.", "r²SCAN+rVV10 single point with band energies, 2 runs (5 atoms, 75 k-points, bands at 320 k-points): 10 to 34 s each on 16 vCPUs.", "BoltzTraP2, band interpolation and Boltzmann transport (5 atoms, 4 bands, 386 irreducible k-points): 14 s on 4 vCPUs (Intel Xeon).", "Together these used 18 vCPU-minutes."]}}